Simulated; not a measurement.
{"formula": "HfSnS3", "space_group": "Pnma", "property": "point defect", "of": {"defect": "interstitial S"}, "method": {"name": "r²SCAN+rVV10 supercell at one k-point, searched from several starting structures in PBEsol, corrected for its size, and set against HSE06's band edges", "program": "VASP 6.6.1, with our DFT code for the band edges and the permittivity, and pydefect 0.10.1 for the correction"}, "notes": ["Charges from 0 to −2 were calculated, in a supercell of 60 atoms whose images lie 9.9 Å apart. There, at one mean-value k-point, away from Γ, VASP relaxed nine defect structures with PBEsol, and then, with r²SCAN+rVV10, the best at each charge that the defect held. A relaxation stops, often at its first step in the second functional, once it is predicted to gain under 4 meV more in the first or 8 meV in the second, and that gain is counted. One that runs out of steps may have up to 50 meV left. The size correction (after Kumagai and Oba) uses a static permittivity of 15 to 28 by axis.", "Each charge's spin was chosen at a k-point that splits degenerate levels, and in PBEsol unless another came close there, so a higher one may be the true one. Only its likeliest places were calculated, so a lower one may have been missed. Only the nearest neighbours are listed, so longer bonds may be left out.", "The remaining notes are on the crystal's structure and ground state.", "The gap in r²SCAN+rVV10 is typically 20 to 30% too narrow, by our tests."], "structure": {"cell": {"a": 9.232, "b": 3.694, "c": 13.888}, "sites": [["Hf", "4c", 0.1604, 0.25, 0.0498], ["Sn", "4c", 0.0439, 0.25, 0.6712], ["S", "4c", 0.0142, 0.25, 0.8933], ["S", "4c", 0.1723, 0.25, 0.4942], ["S", "4c", 0.2691, 0.25, 0.2158]], "relaxed_in": "r²SCAN+rVV10", "starting_structure": "a measured one from the Crystallography Open Database"}, "values": {"host_band_gap_eV": 1.67, "stable_charges": [0, -2], "further_charges_may_be_stable": true, "transition_levels": [{"charges": "0/-2", "above_valence_band_eV": 1.28, "below_conduction_band_eV": 0.39}], "formation_energy_with_fermi_level_at_valence_band_top_eV": {"0": 1.89, "-1": 3.47, "-2": 4.45}, "formation_energy_with_fermi_level_in_mid_gap_eV": 1.89, "growth_for_these_energies": {"favours_the_defect": "most", "chemical_potentials_from_elements_at_0_K_eV": {"S": -0.46}, "in_equilibrium_with": ["solid HfS₂ from the Materials Project", "solid SnS₂ from the Materials Project"]}, "opposite_growth": {"chemical_potentials_from_elements_at_0_K_eV": {"S": -1.1}, "in_equilibrium_with": ["elemental Sn", "solid HfS₂ from the Materials Project"], "adds_to_formation_energy_eV": 0.64}, "capture_of_a_carrier": {"charge_before": -2, "captures": "hole", "zero_phonon_line_eV": 0.98, "relaxation_energy_eV": 0.43, "mean_phonon_energy_meV": 23, "huang_rhys_factor": 18.8, "classical_barrier_to_nonradiative_capture_eV": 0.17, "emission_peak_if_radiative_eV": 0.55, "emission_width_at_300_K_eV": 0.36}}, "ground_state": {"method": "r²SCAN+rVV10", "program": "our DFT code", "energy_above_hull_meV_per_atom": 0, "magnetic_order": "none"}, "notes_on_the_results": {"notes": ["Aligned by the mean electrostatic potential, HSE06's valence-band top lies 0.20 eV below r²SCAN+rVV10's, and its conduction-band bottom 0.21 eV above r²SCAN+rVV10's, whose gap is 1.26 eV with the supercell's settings. These values leave out spin–orbit coupling, which hardly changes the ground state's gap. Unless it is said below, a deep level stays put while those edges move, so its depth changes by that edge's shift.", "The level (0/−2) takes more than one electron at once (negative U), and there the charge −1 lies 0.30 eV higher.", "At a charge of −2, it has 3 Hf at 2.52 Å and 4 S at 2.66 to 2.91 Å. At a charge of 0, it has 1 S at 2.07 Å, and one S atom has moved 1.2 Å away from it.", "From its element at 0 K, whatever else that would form, it costs 0.46 eV less.", "At a charge of −2 the defect can capture a hole from the valence-band top, which frees 0.98 eV. The atoms then move, by 5.2 amu^½ Å in mass-weighted distance, and give 0.43 eV to phonons, so the emission peaks at 0.55 eV. Of that relaxation, 0.11 eV is the correction for the cell's size, mostly for the ions' polarisation beyond it. The motion and its forces are only those within the cell. By the forces that set off that motion, the phonons' mean energy is 23 meV, and so the Huang–Rhys factor is 19. That makes the band 0.23 eV wide at half its height in the cold, and 0.36 eV at 300 K. The two states' parabolas cross 0.17 eV up, which is the classical barrier to capture without light. Any error in HSE06's gap passes into these energies. This capture is at the level (−1/−2), 0.98 eV above the valence-band top and 0.69 eV below the conduction-band bottom. That isn't among the levels above, since the state at a charge of −1 misses being stable by 0.30 eV where it comes nearest. In that state, with one unpaired electron and 58% of the atoms' spin on two S and one Sn, it has 4 S at 2.47 to 2.92 Å and 3 Hf at 2.51 to 2.73 Å. Stiff modes rule the phonons' mean energy, so the Huang–Rhys factor is a lower bound. In our tests in GaN, this method's emission peaks were 0.15 to 0.9 eV too low.", "No run was made at a positive charge, since the search stops where PBEsol shows no level of the defect's own for more holes, so such a state isn't ruled out."], "on_the_method": {"known_error": "This sort of defect wasn't checked systematically, but donors' levels deeper than 0.1 eV were 0.4 eV from measured ones on average, and anion vacancies' 0.6 eV; formation energies were 0.5 eV off for Schottky and Frenkel pairs, nearly all in halides, and a like calculation of neutral oxygen vacancies was 0.8 eV off."}}, "run_times": {"this_property": ["Our DFT code, r²SCAN single point, 2 runs (20 atoms): 7 s (20 k-points) and 30 s (84 k-points) on 4 vCPUs (AMD EPYC).", "Our DFT code, r²SCAN single point with band energies, 2 runs (20 atoms, 20 k-points): 11 s (bands at 20 k-points) and 14 s (bands at 92 k-points) on 16 vCPUs (AMD EPYC).", "Our DFT code, HSE06 single point with band energies (20 atoms, 32 k-points, bands at 4 k-points): 3.8 min on 32 vCPUs (AMD EPYC).", "Our DFT code, r²SCAN single point with band energies (20 atoms, 48 k-points, bands at 4 k-points): 32 s on 4 vCPUs (AMD EPYC).", "Our DFT code, r²SCAN DFPT Γ-point phonons, permittivity and Born charges with their ground state (20 atoms, 60 k-points, further k-points of its own for the field's response): 3.5 min on 16 vCPUs (AMD EPYC).", "pydefect, finite-size charge corrections, 8 runs: 2 to 3 s each on 4 vCPUs, summing to 21 s.", "Its runs, timed or not, include those on the perfect crystal, and any on an element, but not those behind its hull of competing phases."]}}